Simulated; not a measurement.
{"formula": "Na2SrSnS4", "space_group": "R3c", "property": "refractive index and optical absorption", "method": {"name": "r²SCAN by independent particles, moved to HSE06's gap, without excitons, local fields, phonons or spin–orbit coupling", "program": "dft", "known_error": "In our tests on 54 crystals with direct gaps over 1.2 eV, it missed the refractive index measured below the gap by 3% on average, while Abbe numbers were about a quarter too high, and absorption near the edge was often only half the measured."}, "notes": ["The onsets share the error of HSE06's gap. In our tests on 150 semiconductors to which it gave 1 to 4 eV, HSE06 missed the measured gap by 0.3 eV on average, and was up to about 1 eV too narrow in ionic ones.", "The remaining notes are on the crystal's structure and ground state.", "The gap in r²SCAN is typically 20 to 30% too narrow, by our tests."], "structure": {"cell": {"a": 23.924, "c": 7.146}, "sites": [["Na", "18b", 0.0041, 0.4636, 0], ["Na", "18b", 0.0682, 0.359, 0.8117], ["Sr", "18b", 0.1444, 0.011, 0.2661], ["Sn", "18b", 0.003, 0.191, 0.7658], ["S", "18b", 0.0039, 0.2589, 0.5167], ["S", "18b", 0.0088, 0.0999, 0.6562], ["S", "18b", 0.0786, 0.2557, 0.0003], ["S", "18b", 0.1882, 0.4269, 0.6158]], "relaxed_in": "r²SCAN", "starting_structure": "a measured one from the Crystallography Open Database"}, "values": {"refractive_index_at_long_wavelengths": 2.11, "electronic_permittivity": 4.44, "refractive_index_at_589_nm": 2.2, "refractive_index_at_589_nm_by_polarisation": {"across c": 2.18, "along c": 2.22}, "birefringence_at_long_wavelengths": 0.035, "birefringence_at_589_nm": 0.039, "abbe_number": 16, "onset_of_direct_absorption_at_1_per_μm_eV": 3.4, "onset_above_band_gap_eV": 0.06, "onset_of_direct_absorption_at_10_per_μm_eV": 3.92, "direct_absorption_at_589_nm_per_μm": 0, "efficiency_of_an_ideal_solar_cell_0.5_μm_thick_by_direct_absorption_percent": 1.6}, "measured": ["The measured optical gap is 3.12 eV, at an unstated temperature, from the absorption edge, taken here to be of the form with space group R3c (Wu et al., 2019).", "A measured optical gap includes the effect of vibrations, which usually narrow it, by as much as 1 eV in the widest gaps. The exciton's binding lowers it too, and only some calculations include that. It can lie above a calculated one where the gap is indirect or forbidden, or where it is read from a Tauc plot, which depends on the kind of transition that is assumed."], "ground_state": {"method": "r²SCAN", "program": "dft", "energy_above_hull_meV_per_atom": 19, "magnetic_order": "none"}, "notes_on_the_results": {"notes": ["Every transition is moved up by 0.58 eV, which makes the least direct gap 3.37 eV, as in HSE06. The band gap in HSE06 is 3.34 eV, and without phonons nothing is absorbed between the two.", "The transition across r²SCAN's least direct gap, at Γ, is allowed: its Kane energy 2|p|²/m is 3.23 eV, as a mean over polarisations (4.4 across c and 0.83 along c). That is summed over the 3 transitions within about 0.03 eV of the lowest.", "Some polarisation reaches 1 per μm at 3.39 eV, and at 3.58 eV all of them do, a spread of 0.19 eV. By axis, it is first reached at 3.39 eV across c and 3.58 eV along c.", "Up to 10 eV, the mean ε₂, smoothed by 0.1 eV, has peaks of 2.8 at 4.5 eV and 9.2 at 6.9 eV."]}, "run_times": {"this_property": ["HSE06 single point with band energies (48 atoms, 5 k-points, bands at 4 k-points): 2.0 min on 32 vCPUs (AMD EPYC).", "r²SCAN single point with independent-particle optics (48 atoms, 16 k-points, 442 bands, k·p interpolation between the k-points): 92 s on 16 vCPUs (AMD EPYC).", "r²SCAN single point with independent-particle optics (48 atoms, 16 k-points, 1 k-point for the optics, 124 empty bands): 44 s on 16 vCPUs (AMD EPYC).", "Together these used 1.7 vCPU-hours."]}}